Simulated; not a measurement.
{"formula": "CdAl2GeO6", "space_group": "C2/c", "property": "effective masses", "method": {"name": "r²SCAN without spin–orbit coupling or phonons, as the bare bands' conductivity masses, averaged over each edge's carriers at 300 K", "program": "The DFT code and BoltzTraP2 26.3.1", "known_error": "We have no test on bands as narrow as its holes', whose masses depend strongly on the functional, and whose real carriers often hop as small polarons, while in our tests the electrons' masses of 12 semiconductors were 8% off HSE06's."}, "notes": ["A carrier's mass is the harmonic mean over directions.", "The distance to the next band is the least at one k-point, among the states within 0.1 eV of the edge.", "Values are capped at 50 mₑ. A heavier mass is only rough, and the interpolation's noise can make it far too light.", "The remaining notes are on the crystal's structure and ground state.", "The gap in r²SCAN is typically 20 to 30% too narrow, by our tests."], "structure": {"cell": {"a": 8.736, "b": 10.556, "c": 5.787, "beta": 115.53}, "sites": [["Cd", "4e", 0, 0.1068, 0.25], ["Al", "8f", 0.1299, 0.4245, 0.1701], ["Ge", "4e", 0, 0.8076, 0.25], ["O", "8f", 0.1007, 0.2631, 0.0501], ["O", "8f", 0.1184, 0.446, 0.4676], ["O", "8f", 0.1325, 0.0844, 0.6856]], "relaxed_in": "r²SCAN", "starting_structure": "a calculated one from the Alexandria database"}, "values": {"electron_mass_mₑ": 0.39, "electron_masses_by_direction_mₑ": {"at 5° from the normal to the ab plane": 0.36, "along b": 0.4, "at 5° from a": 0.43}, "electron_density_of_states_mass_mₑ": 0.39, "effective_density_of_conduction_states_at_300_K_per_cm3": 6.1e+18, "conduction_bottom_at": "Γ", "distance_to_the_next_conduction_band_eV": 2.54, "hole_mass_mₑ": 8.9, "hole_masses_by_direction_mₑ": {"at 15° from a": 4.0, "at 15° from the normal to the ab plane": 14, "along b": "over 50"}, "hole_density_of_states_mass_mₑ": 13, "effective_density_of_valence_states_at_300_K_per_cm3": 1.2e+21, "valence_top_at": "Γ", "distance_to_the_next_valence_band_eV": 0.0}, "ground_state": {"method": "r²SCAN", "program": "dft", "energy_above_hull_meV_per_atom": 82, "magnetic_order": "none"}, "notes_on_the_results": {"notes": ["Holes, whose edge lies at Γ: 3.98 mₑ at 15° from a, 14.0 at 15° from the normal to the ab plane and 66 along b, with a harmonic mean of 8.89. Their density-of-states mass, with all bands and valleys, is 13.2 mₑ. At the edge's own wavevector, the next band lies 0.47 eV lower. Among the states within 0.1 eV of the edge, that vertical distance falls to zero."]}, "run_times": {"this_property": ["r²SCAN single point with band energies, 5 runs (20 atoms, 36 k-points): from 11 s (bands at 72 k-points) to 22 s (bands at 320 k-points) on 16 vCPUs (Intel Xeon), summing to 83 s.", "BoltzTraP2, band interpolation and Boltzmann transport (20 atoms, 4 bands, 598 irreducible k-points): 5 s on 4 vCPUs (AMD EPYC).", "Together these used 22 vCPU-minutes."]}}